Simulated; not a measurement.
{"formula": "LaScO3", "space_group": "R-3c", "property": "lattice thermal conductivity", "of": {"temperature_K": 300}, "method": {"name": "harmonic phonons by finite displacements in r²SCAN", "program": "Our DFT code for the forces and phonopy 4.13 for the interpolation, with our own scripts for the force constants and sums", "known_error": "In our tests of r²SCAN, 11 of 136 crystals with a measured structure had an imaginary mode, and in 7 crystals whose lowest mode was at 20i to 73i cm⁻¹, VASP's lay within 9 cm⁻¹ of it."}, "notes": ["The remaining notes are on the crystal's structure and ground state.", "The gap in r²SCAN is typically 20 to 30% too narrow, by our tests."], "caution": "Some of these results are doubtful; see the notes after them.", "values": {"conductivity_W_per_m_K": null}, "structure": {"cell": {"a": 5.765, "c": 13.853}, "sites": [["La", "6a", 0, 0, 0.25], ["Sc", "6b", 0, 0, 0], ["O", "18e", 0.41, 0, 0.25]], "relaxed_in": "r²SCAN", "starting_structure": "a calculated one from the Open Quantum Materials Database"}, "ground_state": {"method": "r²SCAN", "program": "our DFT code", "energy_above_hull_meV_per_atom": 22, "magnetic_order": "none"}, "notes_on_the_results": {"notes": ["No conductivity was calculated, since the Boltzmann equation needs every phonon to be real.", "There are imaginary modes at 3 of the 8 wavevectors that were calculated. The lowest calculated mode is 42i cm⁻¹ at Γ. It has 71% of its kinetic energy on O and 29% on La. O moves furthest. So the crystal would distort at 0 K, unless zero-point motion prevents it. Heat can make such a structure stable, which harmonic phonons can't show.", "The remaining notes are on the crystal's structure and ground state.", "The crystal lies 22 meV per atom above another structure of this formula, a measured one (COD 1532823) in space group Pnma."]}, "run_times": {"this_property": ["Our DFT code, r²SCAN single point, 30 runs: from 9 s (10 atoms, 4×4×4 k-mesh) to 30 s (20 atoms, 32 k-points) on 4 vCPUs (AMD EPYC), summing to 11 min.", "Our DFT code, r²SCAN single point, 33 runs (40 atoms, 16 k-points): 13 to 50 s each on 16 vCPUs, summing to 13 min.", "Our DFT code, r²SCAN DFPT permittivity and Born charges with their ground state (10 atoms, 4×4×4 k-mesh, further k-points of its own for the field's response): 24 s on 4 vCPUs (AMD EPYC).", "phonopy, phonon spectrum and thermal properties from given force constants (10 atoms): 2 s on 4 vCPUs (Intel Xeon).", "phonopy, phonon density of states from given force constants (10 atoms): 2 s on 4 vCPUs (Intel Xeon).", "Together these used 4.3 vCPU-hours."]}}